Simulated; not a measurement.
{"formula": "K3Sb", "space_group": "Fm-3m", "property": "point defect", "of": {"defect": "O on Sb's site"}, "method": {"name": "r²SCAN+rVV10 supercell at one k-point, searched from several starting structures in PBEsol, corrected for its size, and set against HSE06's band edges", "program": "VASP 6.6.1, with our DFT code for the band edges and the permittivity, and pydefect 0.10.1 for the correction"}, "notes": ["Charges from +1 to −1 were calculated, in a supercell of 48 atoms whose images lie 11.9 Å apart. There, at one mean-value k-point, away from Γ, VASP relaxed eight defect structures with PBEsol, and then, with r²SCAN+rVV10, the best at each charge that the defect held. A relaxation stops, often at its first step in the second functional, once it is predicted to gain under 4 meV more in the first or 8 meV in the second, and that gain is counted. One that runs out of steps may have up to 50 meV left. The size correction (after Kumagai and Oba) uses a static permittivity of 14.3.", "The band edges are HSE06's, by our DFT code, 1.5 eV apart. Aligned by the mean electrostatic potential, HSE06's valence-band top lies 0.19 eV below r²SCAN+rVV10's, and its conduction-band bottom 0.11 eV below r²SCAN+rVV10's, whose gap is 1.39 eV with the supercell's settings. These values leave out spin–orbit coupling, which narrows the ground state's gap by 0.13 eV. Unless it is said below, a deep level stays put while those edges move, so its depth changes by that edge's shift.", "The remaining notes are on the crystal's structure and ground state.", "The gap in r²SCAN+rVV10 is typically 20 to 30% too narrow, by our tests.", "With spin–orbit coupling a gap in r²SCAN+rVV10 is usually too narrow, so it needn't be nearer the real one than the gap without."], "caution": "Some of these results are doubtful; see the notes after them.", "values": {"stable_charges": null, "transition_levels": null, "formation_energy_with_fermi_level_at_valence_band_top_eV": null, "formation_energy_with_fermi_level_in_mid_gap_eV": null}, "structure": {"cell": {"a": 8.382}, "sites": [["K", "4a", 0, 0, 0], ["K", "8c", 0.25, 0.25, 0.25], ["Sb", "4b", 0.5, 0.5, 0.5]], "relaxed_in": "r²SCAN+rVV10", "starting_structure": "a measured one from the Crystallography Open Database"}, "ground_state": {"method": "r²SCAN+rVV10", "program": "our DFT code", "energy_above_hull_meV_per_atom": 0, "magnetic_order": "none"}, "notes_on_the_results": {"notes": ["The defect's levels aren't settled, since at a charge of +1 and −1 the whole cell rearranged. Started from the same rearrangement, the perfect supercell gains nothing that matters in PBEsol, so the rearrangement is the defect's own, and reaches too far for this cell.", "These further numbers aren't settled. States at a charge of +1 and −1 aren't counted, since the whole cell rearranged. If they are counted, then by r²SCAN+rVV10's own states, at +1 and −1, (+1/−1) lies 0.34 eV below the conduction-band bottom. The formation energy in mid-gap is then 1.26 eV, under the conditions of growth that favour the defect most.", "Another form of this crystal is 1 meV per atom lower, so this one may be unstable to a distortion that this supercell can't hold."], "on_the_method": {"known_error": "Twenty donors' levels were 0.15 eV from measured ones on average, but the seven deeper than 0.1 eV were 0.4 off and the worst 1.4; formation energies were 0.5 eV off for Schottky and Frenkel pairs, nearly all in halides, and a like calculation of neutral oxygen vacancies was 0.8 eV off."}}, "run_times": {"this_property": ["Our DFT code, r²SCAN single point, 2 runs (4 atoms): 6 s (4×4×4 k-mesh) and 6 s (7×7×7 k-mesh) on 4 vCPUs (AMD EPYC).", "Our DFT code, r²SCAN single point with band energies, 2 runs (4 atoms, 4×4×4 k-mesh): 5 s (bands at 2 k-points) and 7 s (bands at 32 k-points) on 4 vCPUs (AMD EPYC).", "Our DFT code, HSE06 single point (4 atoms, 5×5×5 k-mesh): 11 s on 16 vCPUs (AMD EPYC).", "Our DFT code, r²SCAN single point with band energies (4 atoms, 5×5×5 k-mesh, bands at 4 k-points): 5 s on 4 vCPUs (AMD EPYC).", "Our DFT code, r²SCAN DFPT Γ-point phonons, permittivity and Born charges with their ground state (4 atoms, 6×6×6 k-mesh, further k-points of its own for the field's response): 28 s on 4 vCPUs (AMD EPYC).", "pydefect, finite-size charge corrections, 12 runs: 2 s each on 4 vCPUs (Intel Xeon), summing to 24 s.", "Its runs, timed or not, include those on the perfect crystal, and any on an element, but not those behind its hull of competing phases."]}}